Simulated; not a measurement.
{"formula": "ThCl4", "space_group": "I4_1/amd", "property": "point defect", "of": {"defect": "Cl vacancy"}, "method": {"name": "DD-RSH-CAM supercell at one k-point, with the atoms held where r²SCAN+rVV10 left them after a search in PBEsol, and corrected for its size", "program": "VASP 6.6.1, with our DFT code for the band gap and the permittivities, and pydefect 0.10.1 for the correction", "known_error": "Seven anion vacancies' levels were 0.2 eV from measured ones on average."}, "notes": ["Charges from +1 to −1 were calculated, in a supercell of 50 atoms whose images lie 11.3 Å apart. There, at one mean-value k-point, away from Γ, VASP relaxed seven defect structures with PBEsol, and then, with r²SCAN+rVV10, the best at each charge that the defect held. A relaxation stops, often at its first step in the second functional, once it is predicted to gain under 4 meV more in the first or 8 meV in the second, and that gain is counted. One that runs out of steps may have up to 50 meV left. The size correction (after Kumagai and Oba) uses a static permittivity of 6.5 to 11.2 by axis.", "Only the nearest neighbours are listed, so longer bonds may be left out.", "The remaining notes are on the crystal's structure and ground state.", "A real form can lie above another if it is made at high pressure or temperature. DFT can also misrank two forms, as r²SCAN puts rutile above anatase, and hcp Co above bcc.", "The gap of a halide in r²SCAN+rVV10 is typically 25 to 35% too narrow, by our tests.", "With spin–orbit coupling a gap in r²SCAN+rVV10 is usually too narrow, so it needn't be nearer the real one than the gap without."], "caution": "Some of these results are doubtful; see the notes after them.", "structure": {"origin_choice": 2, "cell": {"a": 8.508, "c": 7.46}, "sites": [["Th", "4a", 0, 0.75, 0.125], ["Cl", "16h", 0, 0.0629, 0.2024]], "relaxed_in": "r²SCAN+rVV10", "starting_structure": "a measured one from the Crystallography Open Database"}, "values": {"host_band_gap_eV": 6.77, "stable_charges": [1, 0], "further_charges_may_be_stable": true, "transition_levels": [{"charges": "+1/0", "above_valence_band_eV": 5.72, "below_conduction_band_eV": 1.05}]}, "ground_state": {"method": "r²SCAN+rVV10", "program": "our DFT code", "energy_above_hull_meV_per_atom": 14, "magnetic_order": "none"}, "notes_on_the_results": {"notes": ["VASP then ran DD-RSH-CAM on three of the defect's structures and on the perfect cell, with the atoms held. Those are the states that were stable in r²SCAN or might become so, and the hybrid hasn't tested any other charge. The valence-band top is the perfect cell's highest level, moved by r²SCAN's step from its k-point to the true top, and the gap of 6.8 eV is DD-RSH-CAM's by our DFT code. These values leave out spin–orbit coupling, which narrows the ground state's gap by 0.13 eV. DD-RSH-CAM's share of exact exchange falls from 100% at short range to 28% at long range, which is the inverse of the crystal's electronic permittivity, and is half way between at 0.4 Å. Where a band edge is made of f levels, DD-RSH-CAM's gap can be far too wide. In our tests of CeO₂ and ThO₂, whose f shells are empty, it is 5.0 and 7.3 eV, where HSE06 gives 3.6 and 6.1.", "As the Fermi level rises through the gap, the defect's charge goes from +1 to 0. (+1/0) lies 5.72 eV above the valence-band top and 1.05 eV below the conduction-band bottom. No negative state was found to be stable in the gap (but no starting structure put a second electron into the first one's distortion).", "Counting from the valence-band top, the study from r²SCAN+rVV10's energies, in HSE06's gap of 5.3 eV, has (+1/0) at 4.09 eV. That puts (+1/0) 1.23 eV below HSE06's conduction-band bottom. That study's energy at a charge of 0 isn't plain r²SCAN's, whose self-interaction tends to spread a carrier. The trapped electron's energy is taken from its orbital, as calculated in the same structure without that carrier.", "At a charge of +1, one Cl atom nearby moves 1.0 Å, to lie between two empty sites, and then has 2 Th at 2.74 to 2.77 Å. At a charge of 0, with one unpaired electron and 84% of the atoms' spin on two Th, one Cl atom nearby moves 1.5 Å, to lie between two empty sites, and then has 2 Th at 2.70 Å.", "With self-interaction taken out, the study in r²SCAN traps an electron 1.23 eV from the conduction-band bottom, at a charge of 0. Methods can differ by half an eV or more on such a carrier, even on one structure.", "Much of the conduction-band bottom lies on Th, whose 5f levels r²SCAN+rVV10 misplaces, so the defect's levels are less sure than usual.", "The remaining notes are on the crystal's structure and ground state.", "The crystal lies 14 meV per atom above another structure of this formula, one from the Materials Project in space group I4_1/a."]}, "run_times": {"this_property": ["Our DFT code, r²SCAN DFPT permittivity and Born charges with their ground state (10 atoms, 32 k-points, further k-points of its own for the field's response): 18 s on 4 vCPUs (AMD EPYC).", "Our DFT code, RPA@r²SCAN dielectric matrix at one q-point with its ground state (10 atoms, 3 k-points, 1,126 empty bands, 150 eV screening cutoff): 14 s on 16 vCPUs (AMD EPYC).", "Our DFT code, DD-RSH-CAM single point (10 atoms, 3×3×3 k-mesh): 17 s on 16 vCPUs (AMD EPYC).", "Our DFT code, DD-RSH-CAM's screened stand-in single point with band energies, 2 runs (10 atoms, 3×3×3 k-mesh): 22 s (bands at 1 k-point) and 59 s (bands at 2 k-points) on 16 vCPUs.", "Our DFT code, r²SCAN single point, 2 runs (10 atoms): 5 s (32 k-points) and 11 s (144 k-points) on 4 vCPUs (AMD EPYC).", "Our DFT code, r²SCAN single point with band energies, 3 runs (10 atoms, 32 k-points): from 6 s (bands at 17 k-points) to 11 s (bands at 18 k-points) on 4 vCPUs (AMD EPYC), summing to 25 s.", "Our DFT code, HSE06 single point with band energies, 2 runs (10 atoms, 3×3×3 k-mesh): 25 s (bands at 1 k-point) and 33 s (bands at 2 k-points) on 16 vCPUs (AMD EPYC).", "Our DFT code, r²SCAN single point with band energies (10 atoms, 4×4×4 k-mesh, bands at 4 k-points): 8 s on 4 vCPUs (AMD EPYC).", "Our DFT code, r²SCAN DFPT Γ-point phonons, permittivity and Born charges with their ground state (10 atoms, 32 k-points, further k-points of its own for the field's response): 18 s on 16 vCPUs (AMD EPYC).", "pydefect, finite-size charge corrections, 14 runs: 2 to 4 s each on 4 vCPUs, summing to 37 s.", "Its runs, timed or not, include those on the perfect crystal, and the semilocal search for the defect's structures."]}}